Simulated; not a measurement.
{"formula": "NiRh3Ir", "space_group": "P-1", "property": "orbital make-up of the electronic states", "method": {"name": "r²SCAN, with Löwdin's projections of the states", "program": "our DFT code", "known_error": "In our tests on 61 crystals, our DFT code and VASP agreed within 0.05 eV on a centre and 1 point on a share nine times in ten, but another choice of orbitals often changes a share by 10 to 60% of itself, and typically moves a centre by 0.1 eV, or by 0.3 for an early metal's d and 0.7 for a metal's p."}, "notes": ["Our DFT code projects the states on free atoms' orbitals, made orthogonal by Löwdin's method, and our own script averages over energy, so counts and shares are approximate.", "A shell's centre is the mean energy of the middle 80% of its filled states, over all its element's atoms, and its marks are the means around their 10% and 90% points. Its count includes its share of the bonds, so a formally empty shell has one too.", "Energies are from the Fermi level, and states are counted down to −12 eV. A shell may have gaps between its marks, so its centre is a mean and needn't be a level. Weight in a distant band can pull a mark far out, and the centre too.", "Densities of states are of both spins, and are converged to about 5%, except beside narrow peaks and in dips. Those at the Fermi level are averaged over about 0.1 eV, so beside a steep edge they take in its tail.", "The rest of the states lies in shells that aren't named, such as most elements' outer s, or in no orbital, as between the atoms. Most metals' empty p shells aren't projected on, so their neighbours' counts and shares take in part of that weight.", "These states are calculated without spin–orbit coupling, which would split Ir 5d.", "The remaining notes are on the crystal's structure and ground state.", "r²SCAN can give a metal moments that are too large, or that the real one lacks, and can choose the wrong order."], "caution": "The crystal's structure or ground state is in some doubt; see the notes after the results.", "structure": {"cell": {"a": 4.609, "b": 4.628, "c": 6.995, "alpha": 109.01, "beta": 102.63, "gamma": 99.76}, "sites": [["Ni", "2i", 0.1469, 0.295, 0.0483], ["Rh", "2i", 0.2486, 0.5014, 0.7565], ["Rh", "2i", 0.3473, 0.6963, 0.4477], ["Rh", "2i", 0.4433, 0.8973, 0.1464], ["Ir", "2i", 0.0482, 0.0957, 0.3453]], "relaxed_in": "r²SCAN", "starting_structure": "a calculated one from the Alexandria database"}, "values": {"filled_shells": {"Ni 3d": {"electrons_per_atom": 8.7, "centre_eV": -2.11, "lower_mark_eV": -4.2, "upper_mark_eV": -0.6}, "Rh 4d": {"electrons_per_atom": 8.2, "centre_eV": -3.18, "lower_mark_eV": -5.8, "upper_mark_eV": -0.7}, "Ir 5d": {"electrons_per_atom": 7.8, "centre_eV": -3.7, "lower_mark_eV": -6.0, "upper_mark_eV": -0.8}}, "states_at_the_fermi_level_per_eV_per_atom": 1.24, "mean_states_per_eV_per_atom_in_ranges_from_the_fermi_level": {"−1.5 to 0 eV": 1.37, "−0.3 to 0 eV": 1.22, "0 to 0.3 eV": 1.25, "0 to 1.5 eV": 0.96}, "shares_at_the_fermi_level_percent": {"Rh 4d": 57, "Ni 3d": 21, "Ir 5d": 17, "the rest": 5}, "states_at_the_fermi_level_per_eV_per_atom_of_its_element": {"Ni 3d": 1.32, "Rh 4d": 1.17, "Ir 5d": 1.05}}, "ground_state": {"method": "r²SCAN", "program": "our DFT code", "energy_above_hull_meV_per_atom": 33, "magnetic_order": "ferromagnetic", "kind_of_order_is_decided_in_this_method": false}, "notes_on_the_results": {"notes": ["Within 1.5 eV of the Fermi level the density of states, per eV and atom and averaged over about 0.1 eV, is highest (1.60) at the lower end of that range. Within 1.5 eV of the Fermi level it is lowest (0.28) at the upper end of that range.", "The remaining notes are on the crystal's structure and ground state.", "The magnetic order is undecided, since the lowest states are too close to rank with confidence."]}, "run_times": {"this_property": ["Our DFT code, r²SCAN single point with density of states (10 atoms, 432 k-points, 2,640-point k-mesh for the density of states, spin-polarised): 2.8 min on 16 vCPUs (AMD EPYC)."]}}